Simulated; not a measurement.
{"formula": "Ti9NbAl2", "space_group": "P4/mmm", "property": "plasma frequency and Fermi velocity", "method": {"name": "r²SCAN", "program": "The DFT code and BoltzTraP2 26.3.1", "known_error": "In our tests on 28 metals, its plasma frequencies missed the measured ones by 13% in the median and were mostly too high, most of all in the magnets Fe and FeSn, at 1.7 and 2.6 times the measured."}, "notes": ["BoltzTraP2 interpolated the bands from 3389 irreducible k-points. The sums over the Fermi surface are at 300 K, without spin–orbit coupling. The plasma frequency is Drude's, unscreened. All electrons are taken to have one mean free path λ, which isn't calculated. Correlations that make electrons heavier are left out.", "These are the figures of the magnetic order that is given, and can change much with that order."], "caution": "The crystal's structure or ground state is in some doubt; see the notes after the results.", "structure": {"cell": {"a": 4.054, "c": 12.332}, "sites": [["Ti", "1a", 0, 0, 0], ["Ti", "2e", 0, 0.5, 0.5], ["Ti", "2g", 0, 0, 0.3379], ["Ti", "4i", 0, 0.5, 0.172], ["Nb", "1c", 0.5, 0.5, 0], ["Al", "2h", 0.5, 0.5, 0.3351]], "relaxed_in": "r²SCAN", "starting_structure": "a calculated one from the Alexandria database"}, "values": {"plasma_frequency_eV": 2.42, "rms_fermi_velocity_1e5_m_per_s": 1.82, "resistivity_times_mean_free_path_1e-16_ohm_m2": 16.9, "lowest_plasma_frequency_eV": 2.32, "highest_plasma_frequency_eV": 2.46, "resistivity_times_mean_free_path_along_best_axis_1e-16_ohm_m2": 16.4, "resistivity_times_mean_free_path_along_worst_axis_1e-16_ohm_m2": 18.1}, "ground_state": {"method": "r²SCAN", "program": "dft", "energy_above_hull_meV_per_atom": 63, "magnetic_order": "antiferromagnetic"}, "notes_on_the_results": {"notes": ["The plasma frequency is 2.46 eV in the ab plane and 2.32 along c, with a root mean square of 2.42. On their own k-mesh, these sums have 1.14 states per eV and atom at the Fermi level.", "The resistivity times λ is 16.4 × 10⁻¹⁶ Ω m² in the ab plane and 18.1 along c, with a harmonic mean of 16.9.", "The remaining notes are on the crystal's structure and ground state.", "DFT often gives a metal weak moments that the real one lacks, so this one's may not be real."]}, "run_times": {"this_property": ["r²SCAN single point with band energies, 14 runs (12 atoms, 432 k-points, spin-polarised): from 26 s (bands at 82 k-points) to 70 s (bands at 678 k-points) on 16 vCPUs (AMD EPYC), summing to 11 min.", "BoltzTraP2, band interpolation and Boltzmann transport, 4 runs (12 atoms): from 7 s (26 bands, 486 irreducible k-points) to 15 s (26 bands, 1,252 irreducible k-points) on 4 vCPUs (AMD EPYC), summing to 38 s.", "BoltzTraP2, band interpolation and Boltzmann transport (12 atoms, 26 bands, 3,389 irreducible k-points): 67 s on 32 vCPUs (AMD EPYC).", "Together these used 3.6 vCPU-hours."]}}